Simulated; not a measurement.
{"formula": "AgFeF4", "space_group": "Cmcm", "property": "electric field gradients and quadrupole couplings", "method": {"name": "r²SCAN+U (U = 2.5 eV on Fe)", "program": "dft", "known_error": "In our tests on 74 crystals, none a known magnet or with a U, 83 quadrupole couplings lay typically 10% from the measured ones, but small ones can be far off, and in four salts with nearly degenerate d orbitals Fe's Mössbauer splittings were mostly 1.6 to 3 times too large."}, "notes": ["The gradients are for atoms at rest. Vzz is the tensor's principal value of largest size. A site's number counts its element's sites in the structure's order.", "The gradients are those of the magnetic state, whose order, uneven filling of the orbitals or slight distortion can give a site a gradient or an asymmetry that the structure's symmetry forbids. Where it makes a site's atoms differ, the largest is given.", "The remaining notes are on the crystal's structure and ground state.", "In our tests on five chlorides and bromides, the gap in r²SCAN with a U was up to 1.5 eV too narrow. We have tested no fluoride, whose gap may be several eV too narrow.", "r²SCAN+U can choose the wrong magnetic order, or give one to a crystal that really has none."], "structure": {"cell": {"a": 3.886, "b": 11.3, "c": 7.513}, "sites": [["Ag", "4c", 0, 0.2771, 0.25], ["Fe", "4a", 0, 0, 0], ["F", "4b", 0, 0.5, 0], ["F", "4c", 0, 0.0492, 0.25], ["F", "8f", 0, 0.1624, 0.5636]], "relaxed_in": "r²SCAN+U (U = 2.5 eV on Fe)", "starting_structure": "a calculated one, made by putting other elements into a structure from the Materials Project or the Crystallography Open Database and relaxing it with the learned potential PET-OMat"}, "values": {"sites": {"Ag": {"Vzz_1e21_V_per_m2": 5.24, "asymmetry": 0.01, "Vzz_axis": "along b (towards a neighbouring F)"}, "Fe": {"Vzz_1e21_V_per_m2": -5.87, "asymmetry": 0.15}, "F1": {"Vzz_1e21_V_per_m2": 11.7, "asymmetry": 0.11}, "F2": {"Vzz_1e21_V_per_m2": 9.52, "asymmetry": 0.4}, "F3": {"Vzz_1e21_V_per_m2": 5.27, "asymmetry": 0.17}}}, "ground_state": {"method": "r²SCAN+U", "program": "dft", "energy_above_hull_meV_per_atom": 11, "magnetic_order": "antiferromagnetic"}, "notes_on_the_results": {"notes": ["By Löwdin's projections, Ag's d orbitals hold 9.97 electrons, and dxy + dx²−y² − (dxz + dyz)/2 − dz² is 0.00, with z along the axis of Vzz. These counts move charge from anions to cations, so they compare only between sites with like neighbours, and to about 0.03 electron. A positive imbalance makes Vzz more positive, but uneven p orbitals, which aren't counted, often outweigh it."]}, "run_times": {"this_property": ["r²SCAN+U single point with electric field gradients (24 atoms, 120 k-points, spin-polarised): 33 s on 16 vCPUs (AMD EPYC).", "r²SCAN+U single point (24 atoms, 120 k-points, spin-polarised): 34 s on 16 vCPUs (AMD EPYC).", "Together these used 18 vCPU-minutes."]}}